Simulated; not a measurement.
{"formula": "HgZn2NpO6", "space_group": "P-1", "property": "orbital make-up of the electronic states", "method": {"name": "r²SCAN, with Löwdin's projections of the states", "program": "our DFT code", "known_error": "In our tests on 61 crystals, our DFT code and VASP agreed within 0.05 eV on a centre and 1 point on a share nine times in ten, but another choice of orbitals often changes a share by 10 to 60% of itself, and typically moves a centre by 0.1 eV, or by 0.3 for an early metal's d and 0.7 for a metal's p."}, "notes": ["Our DFT code projects the states on free atoms' orbitals, made orthogonal by Löwdin's method, and our own script averages over energy, so counts and shares are approximate.", "A shell's centre is the mean energy of the middle 80% of its filled states, over all its element's atoms, and its marks are the means around their 10% and 90% points. Its count includes its share of the bonds, so a formally empty shell has one too.", "What a shell has below the lowest energy that is counted, as in the 2s bands of N, O and F, is left out, so its count can be short.", "In our tests against measurement (in arXiv:1505.05245 and arXiv:2007.11150), r²SCAN put the d states of Zn and Cd 1.6 to 3.2 eV too high.", "Energies are from the valence-band top, and states are counted down to −12 eV, or −17 for Hg 5d and Zn 3d. A shell may have gaps between its marks, so its centre is a mean and needn't be a level. Weight in a distant band can pull a mark far out, and the centre too.", "In reality the 5f states of Np are much changed by spin–orbit coupling and by correlation, which are left out, so their figures are only a rough guide.", "The shares of the highest filled and the lowest empty state are means over any states that are degenerate with them. Those within 0.3 eV can differ, since a flatter band nearby can outweigh that state.", "The rest of the states lies in shells that aren't named, such as most elements' outer s, or in no orbital, as between the atoms. Most metals' empty p shells aren't projected on, so their neighbours' counts and shares take in part of that weight.", "The d shell of Np is wide enough to take in part of the neighbours' states, so its weight in the filled states can be too high.", "These states are calculated without spin–orbit coupling, which would split Hg 5d.", "The remaining notes are on the crystal's structure and ground state.", "A partly filled 5f shell has several states in r²SCAN, and a calculation can end in one that is up to 0.1 eV per atom above the lowest, with another gap and another ranking of the magnetic orders.", "The ground state's moments on neptunium are the spins alone, without the orbital moments that spin–orbit coupling brings. The real moments on neptunium, and their order, may be quite different, or they may vanish.", "r²SCAN puts the filled 5f levels of neptunium too high and the empty ones too low, so the real gap may be much wider than r²SCAN's, as it was by 1.5 to 2 eV in our tests of three dioxides.", "With spin–orbit coupling a gap in r²SCAN is usually too narrow, so it needn't be nearer the real one than the gap without.", "r²SCAN can choose the wrong magnetic order, or give one to a crystal that really has none."], "values": {"filled_shells": {"Hg 5d": {"electrons_per_atom": 9.7, "centre_eV": -5.99, "lower_mark_eV": -7.1, "upper_mark_eV": -3.9}, "Zn 3d": {"electrons_per_atom": 9.9, "centre_eV": -4.95, "lower_mark_eV": -5.8, "upper_mark_eV": -2.6}, "Np 6d": {"electrons_per_atom": 1.7, "centre_eV": -3.78, "lower_mark_eV": -6.0, "upper_mark_eV": -2.0}, "Np 5f": {"electrons_per_atom": 3.6, "centre_eV": -1.56, "lower_mark_eV": -3.9, "upper_mark_eV": 0.0}, "O 2p": {"electrons_per_atom": 4.9, "centre_eV": -2.74, "lower_mark_eV": -5.7, "upper_mark_eV": -0.9}}, "shares_within_0.3_eV_of_the_valence_band_top_percent": {"Np 5f": 99}, "shares_within_0.3_eV_of_the_conduction_band_bottom_percent": {"Np 5f": 84, "O 2p": 9, "the rest": 6}, "shares_of_the_highest_filled_state_percent": {"Np 5f": 99, "O 2p": 1}, "shares_of_the_lowest_empty_state_percent": {"Np 5f": 78, "O 2p": 6, "Hg 5d": 1, "the rest": 14}}, "structure": {"cell": {"a": 5.533, "b": 5.758, "c": 5.817, "alpha": 118.57, "beta": 97.33, "gamma": 108.33}, "sites": [["Hg", "1a", 0, 0, 0], ["Zn", "2i", 0.1691, 0.4958, 0.7159], ["Np", "1f", 0.5, 0, 0.5], ["O", "2i", 0.2268, 0.6349, 0.4661], ["O", "2i", 0.2384, 0.8304, 0.078], ["O", "2i", 0.3016, 0.2182, 0.6774]], "relaxed_in": "r²SCAN", "starting_structure": "a calculated one from the Alexandria database"}, "ground_state": {"method": "r²SCAN", "program": "our DFT code", "energy_above_hull_meV_per_atom": 24, "magnetic_order": "antiferromagnetic"}, "run_times": {"this_property": ["Our DFT code, r²SCAN single point with density of states (20 atoms, 75 k-points, 600-point k-mesh for the density of states, spin-polarised): 3.5 min on 16 vCPUs (Intel Xeon)."]}}